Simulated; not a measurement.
{"formula": "Sn5(BF4)F9", "space_group": "P2_1/c", "property": "point defect", "of": {"defect": "interstitial Sn"}, "method": {"name": "r²SCAN+rVV10 supercell at one k-point, searched from several starting structures in PBEsol, corrected for its size, and set against HSE06's band edges", "program": "VASP 6.6.1, with our DFT code for the band edges and the permittivity, and pydefect 0.10.1 for the correction"}, "notes": ["Charges from +4 to −4 were calculated, in a supercell of 152 atoms whose images lie 13.8 Å apart. There, at one mean-value k-point, away from Γ, VASP relaxed 29 defect structures with PBEsol, and then, with r²SCAN+rVV10, the best at each charge that the defect held. A relaxation stops, often at its first step in the second functional, once it is predicted to gain under 4 meV more in the first or 8 meV in the second, and that gain is counted. One that runs out of steps may have up to 50 meV left. The size correction (after Kumagai and Oba) uses a static permittivity of 10.8 to 17.4 by axis.", "The remaining notes are on the crystal's structure and ground state.", "The gap of a halide in r²SCAN+rVV10 is typically 25 to 35% too narrow, by our tests."], "caution": "Some of these results are doubtful; see the notes after them.", "values": {"stable_charges": null, "transition_levels": null, "formation_energy_with_fermi_level_at_valence_band_top_eV": null, "formation_energy_with_fermi_level_in_mid_gap_eV": null}, "structure": {"cell": {"a": 13.453, "b": 7.546, "c": 13.801, "beta": 119.36}, "sites": [["Sn", "4e", 0.0517, 0.109, 0.3423], ["Sn", "4e", 0.1251, 0.5961, 0.5054], ["Sn", "4e", 0.2348, 0.084, 0.6811], ["Sn", "4e", 0.2982, 0.6096, 0.8183], ["Sn", "4e", 0.3791, 0.16, 0.9984], ["B", "4e", 0.4237, 0.6989, 0.1328], ["F", "4e", 0.0132, 0.1396, 0.9541], ["F", "4e", 0.078, 0.0908, 0.6834], ["F", "4e", 0.1179, 0.0162, 0.5026], ["F", "4e", 0.1452, 0.6229, 0.8242], ["F", "4e", 0.1934, 0.0307, 0.1639], ["F", "4e", 0.2017, 0.6952, 0.176], ["F", "4e", 0.2266, 0.1545, 0.0014], ["F", "4e", 0.2713, 0.1677, 0.3666], ["F", "4e", 0.3038, 0.5249, 0.3711], ["F", "4e", 0.3645, 0.6373, 0.6088], ["F", "4e", 0.3555, 0.5749, 0.0509], ["F", "4e", 0.445, 0.6388, 0.2362], ["F", "4e", 0.4741, 0.2244, 0.3688]], "relaxed_in": "r²SCAN+rVV10", "starting_structure": "a calculated one from the Materials Project"}, "ground_state": {"method": "r²SCAN+rVV10", "program": "our DFT code", "energy_above_hull_meV_per_atom": 0, "magnetic_order": "none"}, "notes_on_the_results": {"notes": ["The band edges are HSE06's, by our DFT code, 4.9 eV apart. Aligned by the mean electrostatic potential, HSE06's valence-band top lies 0.38 eV below r²SCAN+rVV10's, and its conduction-band bottom 0.36 eV above r²SCAN+rVV10's, whose gap is 4.19 eV with the supercell's settings. These values leave out spin–orbit coupling, which narrows the ground state's gap by 0.03 eV. Unless it is said below, a deep level stays put while those edges move, so its depth changes by that edge's shift.", "The defect's levels aren't settled, since at a charge of +4, −3 and −4 the whole cell rearranged. Started from the same rearrangement, the perfect supercell gains nothing that matters in PBEsol, so the rearrangement is the defect's own, and reaches too far for this cell.", "The study goes on without counting those runs of the defect, so none of the numbers below is settled. That leaves no calculated state at a charge of −3 and −4, though one there may be stable. It may lie far lower, so any formation energy below may be far too high, and any charge beyond those that were calculated is a guess. As the Fermi level rises through the gap, the defect's charge goes from +4 to +2, then 0, then −2. (+4/+2) lies 1.22 eV above the valence-band top and 3.70 eV below the conduction-band bottom. It takes more than one electron at once (negative U), and there the charge +3 lies 0.16 eV higher. (+2/0) lies 2.69 eV above the valence-band top and 2.24 eV below the conduction-band bottom. It takes more than one electron at once (negative U), and there the charge +1 lies 0.18 eV higher. (0/−2) lies 3.28 eV above the valence-band top and 1.64 eV below the conduction-band bottom. It takes more than one electron at once (negative U), and there the charge −1 lies 0.20 eV higher.", "At a charge of +2, it has 4 F at 2.17 to 2.63 Å, and 2 Sn atoms have moved 0.6 to 0.8 Å away from it. At a charge of +4, it has 6 F at 1.97 to 2.01 Å, and one Sn atom has moved 1.4 Å away from it. At a charge of 0, it has 3 F at 2.19 to 2.29 Å, and one F atom has moved 2.0 Å away from it. At a charge of −2, it has 2 F at 2.28 to 2.59 Å, and 2 F atoms have moved 1.7 to 2.2 Å away from it.", "Formation energy, not settled: 1.73 eV with the Fermi level in mid-gap (−5.64 eV at the valence-band top and −1.11 eV at the conduction-band bottom), under the conditions of growth that favour the defect most, with a chemical potential, counted from the element at 0 K, of 0.00 eV for Sn, in equilibrium with elemental Sn. Under the conditions that favour it least, it costs 0.57 eV more. Where the energy is below zero, the defect would form until it had moved the Fermi level.", "At a charge of 0 the defect can capture a hole from the valence-band top, which frees 2.51 eV. Its luminescence isn't settled, since its levels aren't, so these numbers are only for information. The atoms then rearrange, by 47.2 amu^½ Å in mass-weighted distance, and give 0.98 eV to phonons, so the emission peaks at 1.53 eV. Of that relaxation, 0.34 eV is the correction for the cell's size, mostly for the ions' polarisation beyond it. The motion and its forces are only those within the cell. An atom moves by 1.5 Å or more, so that distance is too long if a like site lies nearer. By the forces that set off that motion, the phonons' mean energy is 32 meV, and so the Huang–Rhys factor is 30. That makes the band 0.42 eV wide at half its height in the cold, and 0.56 eV at 300 K. The two states' parabolas cross 0.60 eV up, which is the classical barrier to capture without light. Any error in HSE06's gap passes into these energies. This capture is at the level (+1/0), 2.51 eV above the valence-band top and 2.42 eV below the conduction-band bottom. That isn't among the levels above, since the state at a charge of +1 misses being stable by 0.18 eV where it comes nearest. In that state, with one unpaired electron and 64% of the atoms' spin on two Sn, it has 3 F at 2.15 to 2.62 Å, and one Sn atom has moved 1.3 Å away from it.", "At a charge of +4, +2, −2, −3 and −4 at least one starting structure didn't settle, or rearranged the whole cell, and is left out.", "These further numbers aren't settled. States at a charge of −3 and −4 aren't counted, since the whole cell rearranged. If they are counted, then by r²SCAN+rVV10's own states, at +4, +3, +2, +1, 0, −1, −2, −3 and −4, (−2/−4) lies 1.39 eV below the conduction-band bottom, and the uncounted state at a charge of −3 misses being stable by 0.56 eV.", "Each charge's spin was chosen at a k-point that splits degenerate levels, and in PBEsol unless another came close there, so a higher one may be the true one. Only its likeliest places were calculated, so a lower one may have been missed. At a charge of 0 it has pushed one F so far that it may have taken that atom's site, and left that atom as the interstitial. The two may then cost less apart. Only the nearest neighbours are listed, so longer bonds may be left out.", "The remaining notes are on the crystal's structure and ground state.", "The crystal's relaxation moved far from the starting structure."], "on_the_method": {"known_error": "This sort of defect wasn't checked systematically, but donors' levels deeper than 0.1 eV were 0.4 eV from measured ones on average, and anion vacancies' 0.6 eV; formation energies were 0.5 eV off for Schottky and Frenkel pairs, nearly all in halides, and a like calculation of neutral oxygen vacancies was 0.8 eV off."}}, "run_times": {"this_property": ["Our DFT code, r²SCAN single point, 2 runs (76 atoms): 9 s (9 k-points) and 35 s (45 k-points) on 16 vCPUs (AMD EPYC).", "Our DFT code, r²SCAN single point with band energies, 4 runs (76 atoms): from 26 s (24 k-points, bands at 4 k-points) to 70 s (9 k-points, bands at 52 k-points) on 16 vCPUs (AMD EPYC), summing to 3.1 min.", "Our DFT code, HSE06 single point with band energies (76 atoms, 9 k-points, bands at 3 k-points): 11 min on 32 vCPUs (AMD EPYC).", "Our DFT code, r²SCAN DFPT Γ-point phonons, permittivity and Born charges with their ground state (76 atoms, 9 k-points, further k-points of its own for the field's response): 6.0 min on 16 vCPUs (AMD EPYC).", "pydefect, finite-size charge corrections, 42 runs: 2 to 4 s each on 4 vCPUs, summing to 98 s.", "Its runs, timed or not, include those on the perfect crystal, and any on an element, but not those behind its hull of competing phases."]}}